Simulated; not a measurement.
{"formula": "KLi2OsBr8", "space_group": "P-1", "property": "refractive index and optical absorption", "method": {"name": "r²SCAN+rVV10 by independent particles, moved to HSE06's gap, without excitons, local fields, phonons or spin–orbit coupling", "program": "dft", "known_error": "We have no test on magnets, and in our tests on 54 other crystals with direct gaps over 1.2 eV, it missed the refractive index measured below the gap by 3% on average."}, "notes": ["Spin–orbit coupling, which is left out, may change the gap and this spectrum.", "The onsets share the error of HSE06's gap. In our one test on a magnet of a 4d or 5d metal HSE06's gap was about 2 eV wider than the measured one, and in 44 magnetic insulators of 3d metals it missed by 0.7 eV on average.", "The remaining notes are on the crystal's structure and ground state.", "Without a U, the gap in r²SCAN+rVV10 of a compound with moments on an open d shell can be several times too narrow.", "With spin–orbit coupling a gap in r²SCAN+rVV10 is usually too narrow, so it needn't be nearer the real one than the gap without.", "The magnetic orders were compared without spin–orbit coupling, which is strong on Os, and can change which is lowest.", "r²SCAN+rVV10 can choose the wrong magnetic order, or give one to a crystal that really has none."], "caution": "Some of these results are doubtful; see the notes after them.", "values": {"refractive_index_at_long_wavelengths": 2.37, "electronic_permittivity": 5.64, "refractive_index_at_589_nm": 1.61, "refractive_index_at_589_nm_by_polarisation": {"at 34° from a": 1.2, "at 52° from c": 1.68, "at 22° from b": 2.07}, "birefringence_at_long_wavelengths": 0.26, "birefringence_at_589_nm": 0.864, "abbe_number": null, "onset_of_direct_absorption_at_1_per_μm_eV": 1.2, "onset_above_band_gap_eV": 0.05, "onset_of_direct_absorption_at_10_per_μm_eV": 1.59, "direct_absorption_at_589_nm_per_μm": 23, "efficiency_of_an_ideal_solar_cell_0.5_μm_thick_by_direct_absorption_percent": 31.5}, "structure": {"cell": {"a": 6.346, "b": 6.859, "c": 9.118, "alpha": 115.53, "beta": 94.73, "gamma": 95.94}, "sites": [["K", "1a", 0, 0, 0], ["Li", "2i", 0.3968, 0.3286, 0.828], ["Os", "1b", 0, 0, 0.5], ["Br", "2i", 0.0493, 0.7075, 0.2272], ["Br", "2i", 0.1797, 0.8109, 0.6375], ["Br", "2i", 0.3426, 0.2136, 0.5125], ["Br", "2i", 0.4696, 0.2855, 0.079]], "relaxed_in": "r²SCAN+rVV10", "starting_structure": "a calculated one from the Alexandria database"}, "ground_state": {"method": "r²SCAN+rVV10", "program": "dft", "energy_above_hull_meV_per_atom": 73, "magnetic_order": "antiferromagnetic"}, "notes_on_the_results": {"notes": ["Every transition is moved up by 0.59 eV, which makes the least direct gap 1.17 eV, as in HSE06. The band gap in HSE06 is 1.15 eV, and without phonons nothing is absorbed between the two.", "The transition across r²SCAN+rVV10's least direct gap is weak: its Kane energy 2|p|²/m is 0.02 eV, as a mean over polarisations. The first transition at that point whose mean Kane energy is 1 eV or more lies 2.95 eV higher.", "The polarisations' onsets lie close together: their spread, from where one reaches 1 per μm to where all do, is 0.05 eV.", "Up to 8 eV, the mean ε₂, smoothed by 0.1 eV, has peaks of 7.1 at 1.8 eV, 2.8 at 4.5 eV and 2.8 at 6.4 eV.", "Light of 589 nm lies above the direct gap, so the index there is the real part of a complex one, which we haven't tested and which can change fast with the wavelength. The mean index doesn't rise from 656 nm to 486, where it is 1.97 and 1.75, so it has no Abbe number.", "Sunlight (AM1.5G) offers 42.7 mA/cm² above the band gap of 1.15 eV, of which a film 500 nm thick on a mirror, with no reflection at its front, absorbs 40.2. With only the radiative loss of a perfect absorber with that gap, a film's efficiency would be 31.5%. That is as uncertain as the absorption near the edge.", "The shift exceeds the gap that it corrects, so the strength of the absorption near the edge is uncertain. Where that absorption is strong, the index is uncertain too, even at long wavelengths. In a magnet one shift for all transitions is crude, and those within an ion's own shell, which colour many such crystals, are missing. If p, d or f levels of Os form a band edge, spin–orbit coupling mixes them, which can brighten a weak or forbidden transition, though not one that parity forbids.", "The remaining notes are on the crystal's structure and ground state.", "Started from a learned potential's guess instead, DFT relaxes the crystal into another form, with space group P-1 and 28.44 Å³ per atom, which is 14 meV per atom lower, and which the energy above the hull doesn't count."]}, "run_times": {"this_property": ["HSE06 single point with band energies (24 atoms, 12 k-points, bands at 7 k-points, spin-polarised): 66 s on 32 vCPUs (Intel Xeon).", "r²SCAN+rVV10 single point with independent-particle optics (24 atoms, 72 k-points, 36-point k-mesh for the optics, 221 bands, k·p interpolation between the k-points, spin-polarised): 3.9 min on 16 vCPUs (Intel Xeon).", "r²SCAN+rVV10 single point with independent-particle optics (24 atoms, 72 k-points, 1 k-point for the optics, 48 empty bands, spin-polarised): 2.8 min on 16 vCPUs (Intel Xeon).", "Together these used 2.4 vCPU-hours."]}}